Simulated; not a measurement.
{"property": "capture of carriers at a defect's level", "host": "wurtzite AlN", "formula": "AlN", "space_group": "P6_3mc", "defect": "Be on a site of Al next to Mg on a site of Al", "symbol": "Be_Al–Mg_Al", "level": "(-1/-2)", "series": ["Capture at the levels of Be_Al–Mg_Al in wurtzite AlN", "Capture at the (-1/-2) level of Be_Al in wurtzite AlN, alone and with a neighbouring defect", "Capture at the (-1/-2) level of Mg_Al in wurtzite AlN, alone and with a neighbouring defect"], "method": "Every value is calculated by DFT, and not measured, in our plane-wave PAW DFT code. Each is under its method's name: the screened hybrid HSE06; DD-r²SCAN, which is r²SCAN with a share of 1/ε∞ = 0.236 of unscreened exact exchange; the middle-range hybrid HISS; or plain r²SCAN, whose gap is too narrow. The cell has 160 sites, on r²SCAN's lattice, with one mean-value k-point and smooth cutoffs centred on 480 eV (HSE06 and HISS) and 510 eV (DD-r²SCAN and r²SCAN). Each charge's start came from a search of many sites, shapes and spins in r²SCAN and HSE06, on an earlier build. HSE06 relaxed those starts. To find two states that a downhill path joins, one charge's structure is then given the other charge and relaxed. Each method relaxed both states at those spins, and followed each along the line through the minima, with closed shells kept unpolarised. Lower electronic states were searched for at both minima's structures, and not at the other points. The points take a looser SCF tolerance than the default, which moved a test's energy by under 0.2 meV. Where the carrier leaves its orbital on the defect, the difference of the two curves is extended as a straight line. Levels have Kumagai and Oba's correction (Phys. Rev. B 89, 195205), and count from that method's own band edges. The ions beyond the cell are added, as a second vibration that a point charge displaces, to the relaxation energies, Huang–Rhys factors, light, barriers and cross-sections. Cross-sections follow Alkauskas, Yan and Van de Walle (Phys. Rev. B 90, 075202), on each method's anharmonic curves. All take HSE06's electron–phonon coupling with the bands within 26 meV of the edge, uncorrected for the cell's charge, and a point charge's Sommerfeld factor at HSE06's harmonic mean mass. That analysis is by our own code. There is no spin–orbit coupling, dispersion term, vibrational entropy or narrowing of the gap by vibrations.", "lab_check": {"result": "This kind missed most of the marks that were set before it was compared with measurements. Only its levels passed. The figures are HSE06's, mostly for Si, Ge and GaN, and no gate oxide or silicon nitride was checked.", "levels": "Passed in HSE06 and DD-r²SCAN, and missed in the other two. 55 of 57 were found, and missed by 0.13 eV on average (10% of the gap), and by up to 0.67. DD-r²SCAN's missed by 0.13, HISS's by 0.18 and r²SCAN's by 0.28. Differences within a host missed by 0.14 eV, which is 90% of their mean size, though those over 0.2 eV had the right sign in 93% of pairs. The only three in oxides (Ga₂O₃ and ZnO) were all about 0.4 eV too shallow (34 to 71% of their depth). HSE06's gaps of GaN and AlN are 8% too narrow, and the other hybrids' 5 to 16% too wide. Oxides' gaps may be further off.", "relaxation_energies": "Missed. 20 were too large by 0.17 eV on average (53% of the measured mean), as an offset and not a factor, and the other hybrids' were larger still. In GaN about 0.07 eV of that comes from how the measured ones are defined. Changes within a host were good to 28%, and those over 0.1 eV had the right sign in 96% of pairs. Ten phonon energies were 37% too low, largely as they leave out the ions beyond the cell.", "light": "Missed. All 16 energies were too low, by 0.45 eV on average (17%; DD-r²SCAN's missed by 12% and HISS's by 11%) and by up to 1.3 in ZnO, though changes over 0.2 eV within a host all had the right sign. Ten widths in GaN were within 11% on average, but their order was unreliable.", "cross_sections": "Missed badly. 30 of 44 got a value. The 16 that release under three times their relaxation energy were off by a median factor of 10, and by up to 10⁵. The other 14 were off by a median factor of about 6,000, and by up to 10¹⁰ or more, nearly all too low, as were all 7 at attractive centres.", "barriers": "Missed. The cross-sections' own had a value for only 11, which missed by 0.02 eV on average, or as much as their size. Of the 16 classical barriers on the curves, 8 were under 0.1 eV, and the rest were 0.12 to 2.3 eV. So a high barrier or a small cross-section here doesn't show that the real capture is slow."}, "known_error": "A random sample, of 69 levels of 25 defects, was repeated in HSE06 in a cell about twice as large, at one k-point. In gaps over 2 eV the levels moved by 0.3% of the gap on average, the relaxation energies by 1.5% of their mean and the barriers by 5% of theirs. In narrower gaps those were 1.3%, 7% and 27%, the last mostly in a few cases. Cross-sections typically moved under twofold, but at worst by over 10⁵ (in Ge). By the later, fuller set of those repeats, about one in nine distances between the minima, and one in seven Huang–Rhys factors, moved by 10% or more. Searching 26 crossings in all coordinates changed their barriers by about 20% of their mean, and lowered 5 by over 0.1 eV. In a small cell, VASP's HSE06 repeated 172 sums of the two relaxation energies to 0.3% of their mean in the wider gaps, and to 0.5% in the narrower. In one more it ended in another electronic state, and was 55% higher. A barrier that rests on an extended curve is rough. Searching 61 defects again, with three times the random moves, found a lower state at 7 of their 183 stable charges (4%).", "definitions": "Q is the mass-weighted distance along the straight line from the higher charge's minimum (x = 0) to the lower's (x = 1). A charge's relaxation energy is its energy at the other's structure above its own minimum. Its phonon energy is from the cell's curvature along Q about that minimum, and its Huang–Rhys factor counts the phonons in its relaxation. A barrier on the curves is the least classical energy at which the two states meet, with the carrier at its band's edge. Tunnelling or a crossing off the line can make a real activation energy far lower, and a repulsive centre's field adds to it. Marcus's is (released − λ)²/4λ, for the mean relaxation energy λ, where the two are within twofold. A capture is inverted if it releases more than the final charge's relaxation energy. Light's energies are vertical ones, between the level and that band's edge. They're given where they lie in the gap and both charges keep the carrier on the defect, and don't show that it glows. A width is at half height, for a Gaussian. It takes one vibration along the line for all those in the cell, and so is narrower than they would give wherever soft and stiff ones both take part. A cross-section is for direct capture by many phonons alone, into one final structure, and is the coefficient over √(3kT/m), with the density-of-states mass. It leaves out capture through excited or hydrogen-like states, other vibrations, Auger capture and light, so a real one can be far larger. The carrier is taken to be in its band, though many oxides trap holes by themselves. A host's atom between the sites, with an empty site beside it, has sometimes just swung aside by about 1 Å, with its bonds whole. A small v is a vacancy.", "notes_with_values_in_HSE06_unless_they_name_another_method": ["Some of these results are doubtful; see the notes after them."], "band_gap_eV": {"HSE06": 5.59, "DD-r²SCAN": 6.65, "HISS": 6.62, "r²SCAN": 4.91}, "level_above_valence_band_eV": {"HSE06": 1.63, "DD-r²SCAN": 2.16, "HISS": 2.08, "r²SCAN": 1.19}, "distance_between_the_minima_u½Å": {"HSE06": 1.06, "DD-r²SCAN": 1.13, "HISS": 1.19, "r²SCAN": 0.9}, "longest_move_of_an_atom_Å": {"HSE06": 0.13, "DD-r²SCAN": 0.14, "HISS": 0.14, "r²SCAN": 0.12}, "part_of_each_relaxation_energy_from_ions_beyond_the_cell_eV": 0.2, "states": [{"charge": -1, "net_spin_μB": 1, "structure_in_HSE06": "One Be lies on a 4-fold site of Al, with 4 N at 1.79 to 1.85 Å. One Mg lies on a 4-fold site of Al, with 4 N at 1.98 to 2.21 Å. Those two atoms are 3.14 Å apart.", "relaxation_energy_eV": {"HSE06": 0.7, "DD-r²SCAN": 0.81, "HISS": 0.89, "r²SCAN": 0.52}, "phonon_energy_meV": {"HSE06": 62, "DD-r²SCAN": 64, "HISS": 64, "r²SCAN": 61}, "Huang_Rhys_factor": {"HSE06": 9.7, "DD-r²SCAN": 11.0, "HISS": 13.0, "r²SCAN": 7.0}}, {"charge": -2, "net_spin_μB": 0, "structure_in_HSE06": "One Be lies on a 4-fold site of Al, with 4 N at 1.75 to 1.87 Å. One Mg lies on a 4-fold site of Al, with 4 N at 2.02 to 2.05 Å. Those two atoms are 3.03 Å apart.", "relaxation_energy_eV": {"HSE06": 0.83, "DD-r²SCAN": 0.92, "HISS": 1.0, "r²SCAN": 0.69}, "phonon_energy_meV": {"HSE06": 71, "DD-r²SCAN": 72, "HISS": 72, "r²SCAN": 72}, "Huang_Rhys_factor": {"HSE06": 11.0, "DD-r²SCAN": 12.0, "HISS": 13.0, "r²SCAN": 8.5}}], "electron_capture": {"reaction": "Be_Al–Mg_Al(-1) + e⁻ → Be_Al–Mg_Al(-2)", "centre": "repulsive", "energy_released_eV": {"HSE06": 3.96, "DD-r²SCAN": 4.49, "HISS": 4.54, "r²SCAN": 3.72}, "barrier_on_the_curves_eV": {"HSE06": "over 2.5", "DD-r²SCAN": "over 2.5", "HISS": "over 2.5", "r²SCAN": "over 2.5"}, "Marcus's_barrier_eV": {"HSE06": "over 2.5", "DD-r²SCAN": "over 2.5", "HISS": "over 2.5", "r²SCAN": "over 2.5"}, "emitted_light_eV": {"HSE06": 3.13, "DD-r²SCAN": 3.57, "HISS": 3.54, "r²SCAN": 3.03}, "its_width_at_0_K_eV": {"HSE06": 0.61, "DD-r²SCAN": 0.64, "HISS": 0.66, "r²SCAN": 0.58}, "absorbed_light_that_frees_the_carrier_eV": {"HSE06": 4.66, "DD-r²SCAN": 5.3, "HISS": 5.43, "r²SCAN": 4.24}, "doubts_on_the_cross_section": "In HSE06 the capture releases over three times its relaxation energy, where one vibration gives far too little, and other routes usually take over.", "direct_multiphonon_cross_section_at_300_K_cm²": {"HSE06": "under 1e-24", "DD-r²SCAN": "under 1e-24", "HISS": "under 1e-24", "r²SCAN": "under 1e-24"}, "in_HSE06": {"coupling_eV_per_u½Å": 0.013, "coupling_taken_at": "Be_Al–Mg_Al(-2)", "Sommerfeld_factor_at_300_K": 0.0077}}, "hole_capture": {"reaction": "Be_Al–Mg_Al(-2) + h⁺ → Be_Al–Mg_Al(-1)", "centre": "attractive", "energy_released_eV": {"HSE06": 1.63, "DD-r²SCAN": 2.16, "HISS": 2.08, "r²SCAN": 1.19}, "barrier_rests_on_an_extended_curve_in": "HSE06, DD-r²SCAN, HISS and r²SCAN", "barrier_on_the_curves_eV": {"HSE06": "0.3 to 0.6, by where the extension begins", "DD-r²SCAN": "0.6 to 1.2, by where the extension begins", "HISS": "0.4 to 0.7, by where the extension begins"}, "Marcus's_barrier_eV": {"HSE06": 0.25, "DD-r²SCAN": 0.48, "HISS": 0.34, "r²SCAN": 0.14}, "emitted_light_eV": {"HSE06": 0.94, "DD-r²SCAN": 1.35, "HISS": 1.19, "r²SCAN": 0.67}, "its_width_at_0_K_eV": {"HSE06": 0.5, "DD-r²SCAN": 0.55, "HISS": 0.58, "r²SCAN": 0.44}, "absorbed_light_that_frees_the_carrier_eV": {"HSE06": 2.46, "DD-r²SCAN": 3.08, "HISS": 3.08, "r²SCAN": 1.87}, "doubts_on_the_cross_section": "An attractive centre often captures much faster through its hydrogen-like states. A value over 2.7e-14 cm² passes what s-wave scattering allows at 300 K, so it only shows that the capture is very fast.", "direct_multiphonon_cross_section_at_300_K_cm²": {"r²SCAN": 5.5e-14}, "in_HSE06": {"coupling_eV_per_u½Å": 0.17, "coupling_taken_at": "Be_Al–Mg_Al(-1)", "Sommerfeld_factor_at_300_K": 32.0}}, "agreement_between_methods": {"the_level_lies": {"in the gap's lower half": "HSE06, DD-r²SCAN, HISS and r²SCAN"}, "the_electron's_capture_is": {"inverted": "HSE06, DD-r²SCAN, HISS and r²SCAN"}, "the_hole's_capture_is": {"inverted": "HSE06, DD-r²SCAN, HISS and r²SCAN"}, "range_of_λ_among_the_hybrids_as_percent_of_its_mean": 21}, "atoms_in_HSE06": {"orbital_that_takes_the_carrier": "By Löwdin's projections at x = 0.5 and one k-point, which can make like atoms differ, it has 57% on N3 (mostly p) and 13% on N4 (mostly p), and 3% on the half of the atoms that is furthest from the defect.", "bonds_and_near_distances_that_change_most_Å_from_-1_to_-2": ["N3–Mg1 2.205 → 2.038", "N3–Be1 1.829 → 1.753", "N2–Be1 1.794 → 1.869", "N1–Be1 1.793 → 1.867", "Al1–N3 1.905 → 1.832", "N3–Al2 1.905 → 1.832"], "columns": "atom | place at x = 0, in Å from the defect's middle | move to x = 1, in Å | moments at x = 0 and 1, in μB | Bader charges likewise", "nearest_atoms": ["Be1 | 0.80 0.46 1.27 | -0.10 -0.06 0.05 | 0.01 0.00 | 1.72 1.72", "Mg1 | -0.80 -0.46 -1.27 | -0.01 0.00 0.11 | 0.04 0.00 | 1.68 1.68", "N1 | 2.23 -0.45 0.70 | 0.00 -0.01 0.00 | 0.00 0.00 | -2.48 -2.47", "N2 | 0.73 2.16 0.70 | -0.01 0.01 0.00 | 0.00 0.00 | -2.48 -2.47", "N3 | -0.76 -0.44 0.93 | -0.01 -0.01 -0.06 | 0.60 0.00 | -1.89 -2.46", "N4 | 0.70 0.41 3.12 | 0.03 0.02 0.04 | 0.11 0.00 | -2.38 -2.48", "N5 | 0.84 0.49 -1.87 | -0.01 -0.01 -0.01 | 0.01 0.00 | -2.46 -2.46", "N6 | -2.48 0.47 -1.82 | 0.00 0.00 -0.02 | 0.02 0.00 | -2.45 -2.47", "N7 | -0.83 -2.39 -1.83 | 0.00 0.00 -0.02 | 0.02 0.00 | -2.45 -2.47", "Al1 | -0.81 -2.31 1.29 | 0.00 0.08 -0.01 | 0.02 0.00 | 2.48 2.48", "Al2 | -2.41 0.45 1.29 | 0.07 -0.04 -0.01 | 0.02 0.00 | 2.48 2.48"]}, "curves_in_HSE06": {"columns": "x | Q in u½Å | the cell's energy in eV above its own minimum, of Be_Al–Mg_Al(-1) | of Be_Al–Mg_Al(-2). Brackets mark a point that the curve leaves out, as one charge's electrons are changing their state there or before it, and a dash one that wasn't obtained.", "points": ["-2.27 | -2.40 | 2.590 | 5.925", "-1.65 | -1.75 | 1.393 | 4.035", "-1.08 | -1.14 | 0.597 | 2.553", "-0.52 | -0.55 | 0.141 | 1.415", "0.00 | 0.00 | 0.000 | 0.631", "0.25 | 0.26 | 0.032 | 0.361", "0.50 | 0.53 | 0.129 | 0.163", "0.75 | 0.79 | 0.285 | 0.041", "1.00 | 1.06 | 0.496 | 0.000", "1.46 | 1.54 | (0.973) | 0.148", "1.92 | 2.03 | (1.534) | 0.613", "2.38 | 2.51 | – | 1.415", "2.84 | 3.00 | – | 2.620"]}, "host_crystal": {"primitive_cell_Å": ["3.1071 0.0000 0.0000", "-1.5536 2.6908 0.0000", "0.0000 0.0000 4.9789"], "supercell_matrix": [[-4, 0, 0], [1, -2, 2], [2, 5, 0]], "nearest_image_Å": 12.4, "means_over_directions_in_r²SCAN": {"optical_permittivity": 4.24, "static_permittivity": 8.23, "mean_longitudinal_optical_phonon_meV": 113}, "masses_of_one_band_and_valley_in_HSE06": {"electron": {"density_of_states": 0.3, "harmonic_mean": 0.3}, "hole": {"density_of_states": 1.6, "harmonic_mean": 0.64}}}, "notes_on_the_results": {"notes_with_values_in_HSE06_unless_they_name_another_method": ["In the search for starts this pair at -2 lay above its separated parts at every Fermi level, so there it isn't bound, and would last only while they can't move.", "In HSE06, DD-r²SCAN and HISS the range of the hole's barrier includes an extension from a point at which two orbitals seem to mix, which tends to be too high."]}, "run_times": ["HSE06 relaxation and search for lower electronic states in our DFT code, 3 runs (160 atoms): 17 to 22 s each on one H100.", "HSE06 in our DFT code: both charges' relaxations, the points of both curves, and the searches for lower electronic states (160 atoms): 130 s on one H100.", "HSE06 relaxation of the perfect supercell, and band edges in the primitive cell, in our DFT code (160 atoms): 16 s on one H200.", "HSE06 electron–phonon couplings with the band edges in our DFT code (160 atoms): 94 s on one H100.", "DD-r²SCAN in our DFT code: both charges' relaxations, the points of both curves, and the searches for lower electronic states (160 atoms): 167 s on one H100.", "DD-r²SCAN relaxation of the perfect supercell, and band edges in the primitive cell, in our DFT code (160 atoms): 17 s on one H200.", "HISS in our DFT code: both charges' relaxations, the points of both curves, and the searches for lower electronic states (160 atoms): 197 s on one H100.", "HISS relaxation of the perfect supercell, and band edges in the primitive cell, in our DFT code (160 atoms): 34 s on one H200.", "r²SCAN in our DFT code: both charges' relaxations, the points of both curves, and the searches for lower electronic states (160 atoms): 528 s on 32 vCPUs (AMD EPYC 9755).", "r²SCAN relaxation of the perfect supercell, and band edges in the primitive cell, in our DFT code (160 atoms): 12 s on one H200."]}